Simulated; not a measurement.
{"title": "The resistivity that dilute Cl adds to CuAl2", "method": "Plane-wave PAW DFT in our DFT code, at 570 eV with a Fermi–Dirac smearing of 0.1 eV. In a small cell of 96 sites, r²SCAN relaxed each defect from one or more shaken starts with no symmetry, and the lowest end was searched for lower electronic and magnetic states in each functional but LAK, which is run without spin, and only where r²SCAN finds no moment. A moment that gains under 0.01 eV is dropped. That form, and up to two within 0.2 eV of it, were then relaxed with their symmetry held in a large cell of 192 sites at the crystal's own lattice, which chose between them. The resistivity is that of a lone defect in the infinite metal, to all orders in the large cell's self-consistent potential (on 3×3×3 k-points), and is averaged over its equivalent sites and orientations. One at.% is one defect for each 100 of the crystal's atoms. At the Cu site, a separate search in that small cell began with the guest in holes beside the empty site, or in the place of an unlike neighbour that had moved onto it. A few of its lowest new ends were further starts, and were ranked in the large cell too. One is taken if it's lower by about 0.02 eV or more. At the Cu site, a lower form of another sort, with the guest well off that site or a host atom off its own, is given separately, as a pair. Its gain is from the final runs, while the energies of the next lowest ends are the relaxations', so the two can differ. PBEsol, RPBE and LAK take the same structure, scaled to their own volume of the crystal. It's the cold, dilute limit, with no phonons, clusters or Kondo effect, and with no spin–orbit coupling unless that is named.", "our tests": "In our r²SCAN tests on about ten symmetric defects in six good metals, a denser mesh or a smearing of 0.04 eV changed the resistivity by at most 2%, and a cell of half the size by at most 4% (or 5% for one very weak scatterer). On 28 impurities' places, about twice as many fresh starts of the same kinds found nothing lower by more than about 0.01 eV, but other kinds of start often did. The functionals' spread is no bound on the error. Every guest between the sites also had a separate search, which began with it in a host atom's place. That found a lower form for about one in twelve, all in compounds, and their records give that form or tell of it. About half of all the guests between the sites also had a wider search in VASP, which led to a form lower than ours for about 4% of them, so some of the rest probably have one too. Where H, B, C, N, O, F, P, S, Cl or Ar stands for a host atom, it was also searched from farther off that site. That found a lower form or pair at about one site in five, as their records say. Other guests had that search only in a few roomy hosts. About 600 of the searched sites also had a wider search in VASP, which led to a still lower form or pair at about 4% of them, so some of the rest probably have one too.", "lab check": "This method passed its lab check on elemental metals. The main method differed from the measured residual resistivities of 67 solutes and vacancies, in 12 elemental metals, by 30% on average, where our limit for passing is 35%. The 6 vacancies were off by a factor of 1.6 on average (5 too high), and the 12 solutes in cobalt by a factor of 1.6 on average (11 too low). The worst was a magnetic solute, too low by a factor of 4.9 in r²SCAN, but within a quarter in three other functionals. The main method differed from 6 less certain values, among them Ru's only two, by a factor of 2.3 on average. We found no measurement for Rh, Ir or a compound.", "host": {"formula": "CuAl2", "structure": "θ phase", "space group": "I4/mcm (140)", "a, b and c in r²SCAN, Å": [6.001, 6.001, 4.8]}, "defects": [{"defect": "Cl between the sites", "the added resistivity in the dilute limit, in µΩ·cm per at.%, as a mean over directions": {"r²SCAN": 13.0, "PBEsol": 12.1, "RPBE": 11.4, "LAK": 13.1}, "the methods' range, as % of their mean": 14, "that resistivity along each axis, in r²SCAN": {"a": 13.7, "c": 11.6}, "that resistivity from the small cell, in r²SCAN": {"relaxed": 12.9}, "the relaxed defect, in r²SCAN": {"nearest atoms' distances from it, Å (and those of their sites in the perfect crystal)": ["4 Al at 2.36 (1.81)"], "largest move of a host atom, Å": 0.64, "swelling of the crystal at a fixed number of sites, Å³, from the stress": 29.3}, "search": {"starts": 4, "of which ended in this form": 4}}, {"defect": "Cl off the middle of the Cu site", "the added resistivity in the dilute limit, in µΩ·cm per at.%, as a mean over directions": {"r²SCAN": 13.6, "PBEsol": 12.3, "RPBE": 11.7, "LAK": 13.9}, "the methods' range, as % of their mean": 17, "that resistivity along each axis, in r²SCAN": {"a": 14.6, "c": 11.5}, "that resistivity from the small cell, in r²SCAN": {"relaxed": 13.5, "with the host's atoms left on their sites": 12.2}, "the relaxed defect, in r²SCAN": {"nearest atoms' distances from it, Å (and those of their sites in the perfect crystal)": ["1 Al at 2.31 (1.84)", "1 Al at 2.36 (1.99)", "1 Al at 2.47 (2.15)", "1 Cu at 2.60 (2.53)", "1 Cu at 2.67 (2.63)", "1 Al at 2.86 (2.59)"], "largest move of a host atom, Å": 0.51, "distance from the site's middle, Å": 0.95, "swelling of the crystal at a fixed number of sites, Å³, from the stress": 17.8}, "search": {"starts": 2, "of which ended in this form": 2}, "doubts": ["Some of these results are doubtful; see the notes after them."], "notes_on_the_results": {"doubts": ["In r²SCAN it's only metastable, since the same atoms are 0.92 eV lower as a pair: Cl at a vacancy of Al, near Al on the Cu site."]}}, {"defect": "Cl bound to a vacancy on the Al site", "the added resistivity in the dilute limit, in µΩ·cm per at.%, as a mean over directions": {"r²SCAN": 14.6, "PBEsol": 13.4, "RPBE": 12.9, "LAK": 15.0}, "the methods' range, as % of their mean": 15, "that resistivity along each axis, in r²SCAN": {"a": 15.5, "c": 12.9}, "that resistivity from the small cell, in r²SCAN": {"relaxed": 14.5, "with the host's atoms left on their sites": 13.5}, "the relaxed defect, in r²SCAN": {"nearest atoms' distances from it, Å (and those of their sites in the perfect crystal)": ["2 Al at 2.39 (2.02)", "1 Al at 2.43 (2.11)", "2 Cu at 2.84 (2.68)"], "largest move of a host atom, Å": 0.48, "distance from the site's middle, Å": 1.3, "swelling of the crystal at a fixed number of sites, Å³, from the stress": 15.1}, "search": {"starts": 2, "of which ended in this form": 2}}], "lower pairs": [{"defect": "Cl at a vacancy of Al, near Al on the Cu site", "the added resistivity in the dilute limit, in µΩ·cm per at.%, as a mean over directions": {"r²SCAN": 15.0, "PBEsol": 13.8, "RPBE": 13.2, "LAK": 15.4}, "the methods' range, as % of their mean": 15, "its energy less that of Cl off the middle of the Cu site, which has the same atoms, eV": {"r²SCAN": -0.92, "PBEsol": -0.56, "RPBE": -0.73}, "that resistivity along each axis, in r²SCAN": {"a": 15.9, "c": 13.1}, "that resistivity from the small cell, in r²SCAN": {"relaxed": 14.9}, "the relaxed defect, in r²SCAN": {"nearest atoms' distances from it, Å (and those of their sites in the perfect crystal)": ["1 Al at 2.38 (2.00)", "1 Al at 2.39 (2.01)", "1 Al at 2.43 (2.08)", "1 Cu at 2.84 (2.69)", "1 Cu at 2.93 (2.70)"], "largest move of a host atom, Å": 2.44, "distance from the site's middle, Å": 3.47, "its distance from the nearest site, which is Al's, Å": 1.32, "host atoms that moved over 1 Å": ["Al by 2.44 Å, to 0.11 Å from the nearest site, which is Cu's"], "swelling of the crystal at a fixed number of sites, Å³, from the stress": 22.9}, "search": {"starts": 4, "of which ended in this form": 1, "next lowest ends, in r²SCAN": [{"eV higher, in the large cell": 0.04, "nearest atoms": {"Al": 4, "Cu": 1}, "shortest distance, Å": 2.38}, {"eV higher, in the large cell": 0.91, "nearest atoms": {"Al": 4, "Cu": 2}, "shortest distance, Å": 2.31}]}}], "where it sits": {"about": "Each place's energy over the lowest one's, in eV, with any host atom that it replaces returned to the crystal. Vibrations are left out, and this doesn't say how much dissolves. Those of the lower pairs that have a displaced host atom are left out of all this, and can be the lowest near a bound. The energies depend on the host's chemical potentials, and are given at the two outer bounds, where one of its own point defects costs nothing. A compound that forms a second phase first can stop an eV or more short of either. A functional is left out if those defects lack it, or if in it they would form by themselves. A place that is lowest at both bounds is lowest at any composition, and otherwise these don't settle it.", "at the bound that is rich in Cu": {"between the sites": {"r²SCAN": 0.45, "PBEsol": 0.36, "RPBE": 0.36}, "off the middle of the Cu site": {"r²SCAN": 2.01, "PBEsol": 1.66, "RPBE": 1.65}, "bound to a vacancy on the Al site": {"r²SCAN": 0.0, "PBEsol": 0.0, "RPBE": 0.0}}, "at the bound that is rich in Al": {"between the sites": {"r²SCAN": 0.0, "PBEsol": 0.0, "RPBE": 0.0}, "off the middle of the Cu site": {"r²SCAN": 0.67, "PBEsol": 0.41, "RPBE": 0.54}, "bound to a vacancy on the Al site": {"r²SCAN": 0.0, "PBEsol": 0.08, "RPBE": 0.02}}, "halfway between those": {"between the sites": {"r²SCAN": 0.22, "PBEsol": 0.14, "RPBE": 0.17}, "off the middle of the Cu site": {"r²SCAN": 1.34, "PBEsol": 0.99, "RPBE": 1.09}, "bound to a vacancy on the Al site": {"r²SCAN": 0.0, "PBEsol": 0.0, "RPBE": 0.0}}}, "series": ["The resistivity of Cl between the sites in conductors for wiring", "The resistivity of foreign atoms between the sites of CuAl2", "The resistivity of Cl in place of an atom in conductors for wiring", "The resistivity of foreign atoms on the Cu site of CuAl2", "The resistivity of foreign atoms on the Al site of CuAl2", "The resistivity of Cl paired with a vacancy or a displaced atom in conductors for wiring"], "structures, in r²SCAN": {"crystal": {"primitive vectors, Å": [[0.0, 0.0, -4.8004], [3.0007, -3.0007, -2.4002], [-3.0007, -3.0007, 2.4002]], "atoms, Å": ["Cu 0 0 -1.2001", "Cu 0 0 -3.6003", "Al 0.9557 -2.045 -2.4002", "Al -0.9557 -3.9564 -2.4002", "Al -0.9557 -2.045 0", "Al 0.9557 -3.9564 -4.8004"], "supercell, in primitive vectors": [[4, -2, 2], [2, -2, -2], [0, 2, -2]]}, "Cl between the sites": {"place in the crystal, Å": [0.0, -3.001, 1.2], "nearest atoms, from there": ["Cl 0 0 0", "Al -1.409 1.409 -1.259", "Al 1.409 1.409 1.259", "Al -1.409 -1.409 1.259", "Al 1.409 -1.409 -1.259", "Cu 0 -3.125 0", "Cu -3.125 0 0", "Cu 0 3.125 0", "Cu 3.125 0 0", "Al -2.141 -2.141 -1.297", "Al -2.141 2.141 1.297", "Al 2.141 2.141 -1.297", "Al 2.141 -2.141 1.297", "Cu 0.007 3.011 -2.41", "Cu 0.007 -3.011 2.41", "Cu -0.007 -3.011 -2.41", "Cu -3.011 -0.007 -2.41", "Cu -0.007 3.011 2.41", "Cu 3.011 -0.007 2.41", "Cu 3.011 0.007 -2.41", "Cu -3.011 0.007 2.41", "Al 0.951 0.951 -3.622", "Al -0.951 -0.951 -3.622", "Al 0.951 -0.951 3.622", "Al -0.951 0.951 3.622"]}, "Cl off the middle of the Cu site": {"place in the crystal, Å": [0.0, 0.0, -1.2], "nearest atoms, from there": ["Cl 0.225 0.918 -0.054", "Cu -0.019 -0.034 2.429", "Cu -0.008 -0.063 -2.452", "Al -0.975 -2.034 1.205", "Al 0.949 -2.094 -1.229", "Al -2.027 -1.071 -1.259", "Al 2.055 -1.084 1.297", "Al -2.247 0.874 1.39", "Al 2.285 0.908 -1.423", "Al -0.973 2.358 -1.493", "Al 0.952 2.412 1.548", "Al -3.887 0.916 -1.2", "Al 3.894 0.924 1.185", "Cu -2.961 2.964 -0.019", "Al 0.949 -3.958 1.219", "Al -0.925 2.051 3.608", "Al 2.049 0.923 3.61", "Al -2.046 0.929 -3.612", "Al 2.059 -0.951 -3.599", "Cu 3.006 3.016 0.018", "Al 0.926 2.048 -3.619", "Cu 2.997 -3.039 0.014", "Al -2.057 -0.963 3.618", "Al -0.977 -3.981 -1.212", "Cu -3.009 -3.04 -0.009", "Al 0.952 -2.065 3.641", "Al 3.996 -1.049 -1.181"]}, "Cl bound to a vacancy on the Al site": {"place in the crystal, Å": [0.956, -2.045, -2.4], "nearest atoms, from there": ["Cl -0.599 -0.599 -0.992", "Cu -1.012 2.096 1.198", "Cu 2.096 -1.012 1.198", "Al 1.012 1.012 2.28", "Cu -0.999 2.202 -1.201", "Cu 2.202 -0.999 -1.201", "Al -2.154 -2.154 0.05", "Al 1.226 1.226 -2.511", "Al -1.9 0.015 2.411", "Al 0.015 -1.9 2.411", "Al 2.992 1.059 -0.001", "Al 1.059 2.992 -0.001", "Al 1.188 -3.101 0.079", "Al -3.101 1.188 0.079", "Al 0.341 -2.248 -2.444", "Al -2.248 0.341 -2.444", "Cu -0.945 -3.953 1.213", "Cu -3.953 -0.945 1.213", "Cu -0.937 2.056 -3.598", "Cu 2.056 -0.937 -3.598", "Cu -0.951 2.058 3.595", "Cu 2.058 -0.951 3.595", "Cu -0.95 -3.996 -1.193", "Cu -3.996 -0.95 -1.193", "Al 4.151 -1.944 0.034", "Al -1.944 4.151 0.034"]}, "Cl at a vacancy of Al, near Al on the Cu site": {"place of the site that lost its atom, Å": [0.0, 0.0, -1.2], "nearest atoms, from there": ["Al 0.09 0.026 -0.063", "Cu 0.001 0.006 2.344", "Cu -0.226 -0.054 -2.412", "Al -2.119 0.953 1.217", "Al -1.001 -2.102 1.215", "Al -0.988 2.118 -1.293", "Al 0.898 -2.25 -1.16", "Al -2.181 -1.021 -1.194", "Al 1.014 2.162 1.247", "Al 2.155 -0.991 1.282", "Cl 2.668 0.343 -2.194", "Al 1.689 -1.289 -3.635", "Al -0.949 2.039 3.58", "Cu -3 2.992 -0.012", "Al -2.042 -0.955 3.59", "Al 0.95 -2.04 3.594", "Al 0.991 3.961 -1.188", "Al -0.969 3.964 1.195", "Al 2.035 0.973 3.609", "Al 3.959 0.987 1.219", "Al 0.962 -3.978 1.22", "Cu 3.012 -3.029 0.019", "Al -3.988 0.966 -1.208", "Al -3.991 -0.978 1.206", "Cu -3.046 -3.036 0.012", "Al -1.013 -2.112 -3.613", "Cu 3.05 3.049 0.013", "Al 0.809 2.171 -3.706", "Al 4.208 -1.214 -1.144", "Cu 3.036 3.151 -2.392", "Al 5.141 2.142 -1.112", "Al 4.3 1.3 -3.639", "Cu 6.045 0.003 -2.391"]}}, "run_times": ["r²SCAN relaxation of the perfect crystal in our DFT code (6 atoms): 16 s on 8 vCPUs (AMD EPYC).", "r²SCAN relaxations from several starts, without symmetry, in our DFT code, 5 runs (96 to 97 atoms): 359 to 1,837 s each on 16 vCPUs (AMD EPYC).", "r²SCAN search for lower electronic states in our DFT code, 4 runs (96 to 97 atoms): 405 to 1,150 s each on 16 vCPUs (AMD EPYC, Intel Xeon).", "PBEsol stresses of the perfect crystal, for its volume, in our DFT code (6 atoms): 25 s on 8 vCPUs (AMD EPYC).", "PBEsol search for lower electronic states in our DFT code, 4 runs (96 to 97 atoms): 264 to 456 s each on 16 vCPUs (AMD EPYC, Intel Xeon).", "RPBE stresses of the perfect crystal, for its volume, in our DFT code (6 atoms): 25 s on 8 vCPUs (AMD EPYC).", "RPBE search for lower electronic states in our DFT code, 4 runs (96 to 97 atoms): 216 to 366 s each on 16 vCPUs (AMD EPYC).", "r²SCAN relaxation in our DFT code, 5 runs (192 to 193 atoms): 147 to 1,183 s each on 16 vCPUs (AMD EPYC, Intel Xeon).", "r²SCAN residual resistivity in our DFT code, 10 runs (96 to 193 atoms): 135 to 660 s each on 16 vCPUs (AMD EPYC, Intel Xeon).", "PBEsol residual resistivity in our DFT code, 4 runs (192 to 193 atoms): 233 to 1,341 s each on 16 vCPUs (AMD EPYC, Intel Xeon).", "RPBE residual resistivity in our DFT code, 4 runs (192 to 193 atoms): 192 to 532 s each on 16 vCPUs (AMD EPYC, Intel Xeon).", "LAK stresses of the perfect crystal, for its volume, in our DFT code (6 atoms): 29 s on 8 vCPUs (AMD EPYC).", "LAK residual resistivity in our DFT code, 3 runs (192 to 193 atoms): 398 to 635 s each on 16 vCPUs (AMD EPYC, Intel Xeon).", "r²SCAN single point on the perfect supercell in our DFT code, 2 runs (96 to 192 atoms): 13 to 20 s each on 16 vCPUs (AMD EPYC).", "PBEsol single point on the perfect supercell in our DFT code (192 atoms): 22 s on 16 vCPUs (AMD EPYC).", "RPBE single point on the perfect supercell in our DFT code (192 atoms): 16 s on 16 vCPUs (AMD EPYC).", "r²SCAN stresses of the perfect crystal, for its volume, in our DFT code (6 atoms): 40 s on 8 vCPUs (AMD EPYC).", "LAK residual resistivity in our DFT code, in which at least one calculation stopped for want of memory: 617 s on 16 vCPUs (Intel Xeon).", "LAK residual resistivity in our DFT code (192 atoms): 27 s on one H100."]}